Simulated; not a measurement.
{"material": "amorphous Tm₁O₁.₂₉N₀.₁₄ on Ge", "family": "amorphous insulators on silicon, germanium and other cubic channels", "design": {"channel": "Ge", "host": "Tm", "guest": null, "share": 0.5, "nitrogen": 0.1}, "what": "one periodic stack of amorphous Tm₁O₁.₂₉N₀.₁₄ and Ge(001), with two interfaces", "formula": "Tm51Ge88N9O79", "method": "A stack is periodic, with two abrupt interfaces on Ge(001), and has no native oxide, interlayer, hydrogen or fixed charge. The insulator has just enough extra anions to take the electrons of the faces' cut bonds. The insulator was melted and quenched between the faces by the learned potential PET-MAD, with every mass set to 25 u, under restraints that keep the channel whole, its back bonds free of anions, the anions apart and the film unpolarised. Then r²SCAN relaxed it for up to about eight steps at one k-point, with the channel's inner planes held, and lined up the two sides by the potentials at their atoms. The insulator's edges are medians over 6 cells of the glass alone, which PET-MAD quenched and r²SCAN relaxed. They are from PBE0 with 1/ε∞ of exact exchange, in one snapshot of PET-MAD's zero-point and 300 K vibrations. The channel's edges are HSE06's at r²SCAN's lattice, with the valence edge raised as spin–orbit coupling raises r²SCAN's. The code is our DFT code, but for the channel's lattice and spin–orbit shift and the glass's ε∞, which are VASP's.", "check_against_measurements": {"summary": "This method failed its check, against internal photoemission from one group on 12 channels and photoemission from seven groups on silicon. Between channels, a change in the insulator's conduction edge over the channel's valence edge was 0.68 eV off (root mean square), where 0.5 was allowed and predicting no change gives 0.70. A change of insulator was 0.69 eV off for electrons, against 0.64, and 0.87 for holes, against 0.92. Without silica, both were about twice as far off as predicting no change. Against internal photoemission, the conduction edges of insulators other than silica lay 0.5 eV too low on silicon, on average, and 0.5 eV too high on germanium. Barriers for holes were 0.7 eV too high on average, and Al₂O₃'s and HfO₂'s on silicon 0.9 to 2.3 eV too high. Nine of the alloy channels weren't compared, SiGe among them. The channel's gap, which the barrier for electrons subtracts, is unchecked, as are the density, the permittivity and the bonds.", "properties": {}}, "known_limit": "Where our DFT code holds a lanthanide's 4f shell in the core, it uses pslibrary's PAW files with an added f projector. That projector was set by agreement with VASP, so a repeat in VASP isn't wholly independent.", "caveats": ["The potential feels no long-range field, and it sets where the ions near the interface end up, and so the interface's dipole. Melting eight pairs again in r²SCAN moved their mean barriers by up to 0.7 eV, and the standard errors leave that out.", "A stack has a gap if r²SCAN gives it over 0.3 eV at its one k-point. The others are averaged in, and the mean is unsound if they are the majority.", "The learned potential treated Tm as Lu. DFT has Tm with its 4f shell in the core, so the edges leave out any 4f levels.", "By our own rule, a cell is partly crystallised if its cations' strongest Bragg peak is over half a perfect crystal's. Glassy ones have 0.15 to 0.4 of it, and some lie between.", "The hybrid's gaps of these glasses can miss those of real films by about 2 eV either way. Silica's is 9.9 eV against a measured 8.9 (Afanas'ev and Stesmans, 2000)."], "this_stack": {"electron_barrier_ev": 2.055, "hole_barrier_ev": 1.708, "r2scan_gap_at_one_k_point_ev": 0.851}, "mean_of_all_stacks": {"electron_barrier_ev": 2.286, "hole_barrier_ev": 1.475, "percent_with_a_gap": 50.0}, "partly_crystallised": false, "strongest_bragg_peak_of_the_cations": 0.308, "mean_atom_of_the_channel_faces": {"bonds_to_insulator_anions": 2.0, "bonds_to_insulator_cations": 0.0, "bonds_along_the_face": 0.0, "share_with_under_four_bonds": 0.0}, "largest_force_left_ev_angstrom": 0.392, "quench_ps": 13.8, "structure_from_learned_potential": {"lattice_angstrom": [[11.361, 0.0, 0.0], [0.0, 11.361, 0.0], [0.0, 0.0, 31.129]], "sites_fractional": [["Ge", 0.0327, 0.0046, 0.4607], ["Ge", 0.2243, 0.2162, 0.4565], ["Ge", 0.024, 0.5154, 0.468], ["Ge", 0.2392, 0.7386, 0.4659], ["Ge", 0.4915, 0.008, 0.4491], ["Ge", 0.7583, 0.2527, 0.4507], ["Ge", 0.5146, 0.5274, 0.4505], ["Ge", 0.7447, 0.7301, 0.4616], ["Ge", 0.1217, 0.3744, 0.4165], ["Ge", 0.3685, 0.1326, 0.4056], ["Ge", 0.1319, 0.869, 0.4128], ["Ge", 0.3682, 0.6381, 0.4111], ["Ge", 0.6242, 0.3762, 0.4087], ["Ge", 0.8804, 0.107, 0.4131], ["Ge", 0.636, 0.8773, 0.4139], ["Ge", 0.8868, 0.6213, 0.4161], ["Ge", 0.998, 0.2485, 0.3683], ["Ge", 0.2496, 0.9958, 0.3644], ["Ge", 0.0007, 0.7501, 0.3673], ["Ge", 0.248, 0.4982, 0.368], ["Ge", 0.4994, 0.2538, 0.3633], ["Ge", 0.7529, 0.9973, 0.3653], ["Ge", 0.5039, 0.756, 0.3668], ["Ge", 0.7559, 0.5038, 0.3666], ["Ge", 0.125, 0.125, 0.3193], ["Ge", 0.375, 0.375, 0.3193], ["Ge", 0.125, 0.625, 0.3193], ["Ge", 0.375, 0.875, 0.3193], ["Ge", 0.625, 0.125, 0.3193], ["Ge", 0.875, 0.375, 0.3193], ["Ge", 0.625, 0.625, 0.3193], ["Ge", 0.875, 0.875, 0.3193], ["Ge", 0.0, 0.0, 0.2737], ["Ge", 0.25, 0.25, 0.2737], ["Ge", 0.0, 0.5, 0.2737], ["Ge", 0.25, 0.75, 0.2737], ["Ge", 0.5, 0.0, 0.2737], ["Ge", 0.75, 0.25, 0.2737], ["Ge", 0.5, 0.5, 0.2737], ["Ge", 0.75, 0.75, 0.2737], ["Ge", 0.125, 0.375, 0.2281], ["Ge", 0.375, 0.125, 0.2281], ["Ge", 0.125, 0.875, 0.2281], ["Ge", 0.375, 0.625, 0.2281], ["Ge", 0.625, 0.375, 0.2281], ["Ge", 0.875, 0.125, 0.2281], ["Ge", 0.625, 0.875, 0.2281], ["Ge", 0.875, 0.625, 0.2281], ["Ge", 0.0, 0.25, 0.1825], ["Ge", 0.25, 0.0, 0.1825], ["Ge", 0.0, 0.75, 0.1825], ["Ge", 0.25, 0.5, 0.1825], ["Ge", 0.5, 0.25, 0.1825], ["Ge", 0.75, 0.0, 0.1825], ["Ge", 0.5, 0.75, 0.1825], ["Ge", 0.75, 0.5, 0.1825], ["Ge", 0.125, 0.125, 0.1369], ["Ge", 0.375, 0.375, 0.1369], ["Ge", 0.125, 0.625, 0.1369], ["Ge", 0.375, 0.875, 0.1369], ["Ge", 0.625, 0.125, 0.1369], ["Ge", 0.875, 0.375, 0.1369], ["Ge", 0.625, 0.625, 0.1369], ["Ge", 0.875, 0.875, 0.1369], ["Ge", 0.9874, 0.0107, 0.0905], ["Ge", 0.2514, 0.2531, 0.0886], ["Ge", 0.0027, 0.4943, 0.0899], ["Ge", 0.2537, 0.751, 0.092], ["Ge", 0.4932, 0.0056, 0.0907], ["Ge", 0.7554, 0.2482, 0.0877], ["Ge", 0.4972, 0.4994, 0.0891], ["Ge", 0.7516, 0.7499, 0.0907], ["Ge", 0.1289, 0.3747, 0.0403], ["Ge", 0.3712, 0.1273, 0.0411], ["Ge", 0.1246, 0.8864, 0.0534], ["Ge", 0.3714, 0.6268, 0.0433], ["Ge", 0.6244, 0.3711, 0.0434], ["Ge", 0.8784, 0.1318, 0.0345], ["Ge", 0.6183, 0.8771, 0.0485], ["Ge", 0.8786, 0.6219, 0.0464], ["Ge", 0.0335, 0.2417, 0.9862], ["Ge", 0.224, 0.0083, 0.0003], ["Ge", 0.0332, 0.7393, 0.0096], ["Ge", 0.2276, 0.5305, 0.9948], ["Ge", 0.5196, 0.2312, 0.9939], ["Ge", 0.7172, 0.0099, 0.9986], ["Ge", 0.5195, 0.7361, 0.0003], ["Ge", 0.7251, 0.5243, 0.0006], ["O", 0.0139, 0.2797, 0.5691], ["Tm", 0.8812, 0.4039, 0.6894], ["O", 0.3442, 0.514, 0.8411], ["O", 0.5019, 0.4526, 0.6419], ["O", 0.1333, 0.3929, 0.8384], ["O", 0.8406, 0.3079, 0.7506], ["Tm", 0.4848, 0.2937, 0.5085], ["Tm", 0.4394, 0.6366, 0.6471], ["O", 0.1951, 0.8586, 0.6344], ["Tm", 0.7182, 0.1642, 0.7192], ["N", 0.2501, 0.8297, 0.7729], ["O", 0.1777, 0.0428, 0.8441], ["O", 0.2827, 0.665, 0.6849], ["O", 0.5129, 0.0761, 0.5028], ["O", 0.9057, 0.9083, 0.8507], ["O", 0.0357, 0.9774, 0.7593], ["O", 0.4673, 0.0109, 0.7988], ["O", 0.2675, 0.9924, 0.5631], ["O", 0.552, 0.3267, 0.8481], ["O", 0.6893, 0.6842, 0.602], ["O", 0.598, 0.6473, 0.6925], ["O", 0.5834, 0.2508, 0.7585], ["O", 0.8215, 0.5728, 0.721], ["Tm", 0.6686, 0.6352, 0.7612], ["O", 0.7684, 0.2428, 0.5892], ["O", 0.1443, 0.5814, 0.5956], ["Tm", 0.1622, 0.896, 0.7179], ["O", 0.7208, 0.4799, 0.5516], ["Tm", 0.721, 0.3721, 0.8003], ["Tm", 0.7822, 0.6726, 0.6626], ["O", 0.8462, 0.5041, 0.6283], ["Tm", 0.436, 0.4055, 0.7988], ["O", 0.2649, 0.7679, 0.5227], ["O", 0.5881, 0.4739, 0.7681], ["O", 0.005, 0.9062, 0.5043], ["O", 0.3736, 0.4669, 0.7368], ["O", 0.9049, 0.0856, 0.9159], ["Tm", 0.5848, 0.6311, 0.5452], ["O", 0.4761, 0.7845, 0.9452], ["O", 0.786, 0.4738, 0.949], ["Tm", 0.9291, 0.6061, 0.9371], ["Tm", 0.6708, 0.3945, 0.6112], ["N", 0.6343, 0.6411, 0.9806], ["Tm", 0.8674, 0.6121, 0.567], ["O", 0.6467, 0.0671, 0.8615], ["O", 0.7548, 0.9968, 0.5858], ["O", 0.7973, 0.3114, 0.862], ["Tm", 0.6342, 0.1236, 0.561], ["O", 0.8745, 0.3446, 0.4673], ["Tm", 0.3281, 0.6646, 0.7505], ["O", 0.7912, 0.7405, 0.517], ["O", 0.9963, 0.5505, 0.8801], ["Tm", 0.4128, 0.9175, 0.5313], ["O", 0.5251, 0.2813, 0.5738], ["Tm", 0.9057, 0.1384, 0.6205], ["N", 0.1225, 0.1184, 0.4837], ["Tm", 0.6621, 0.3686, 0.9066], ["N", 0.8858, 0.0876, 0.6913], ["Tm", 0.9619, 0.1576, 0.7592], ["O", 0.1582, 0.5997, 0.4835], ["Tm", 0.649, 0.9548, 0.8021], ["O", 0.4054, 0.007, 0.8838], ["Tm", 0.2735, 0.7475, 0.9321], ["O", 0.4213, 0.6181, 0.5799], ["Tm", 0.619, 0.6799, 0.9102], ["O", 0.5565, 0.5149, 0.8976], ["O", 0.0493, 0.5152, 0.69], ["O", 0.7565, 0.8082, 0.7746], ["O", 0.4601, 0.483, 0.5032], ["N", 0.9981, 0.7783, 0.7015], ["Tm", 0.1024, 0.8805, 0.8205], ["O", 0.2502, 0.1584, 0.6192], ["Tm", 0.1604, 0.186, 0.6788], ["Tm", 0.3377, 0.9884, 0.6305], ["O", 0.9908, 0.2015, 0.8265], ["N", 0.2505, 0.9237, 0.9542], ["O", 0.304, 0.5262, 0.9443], ["Tm", 0.435, 0.122, 0.7395], ["Tm", 0.8435, 0.1111, 0.8546], ["O", 0.7208, 0.9208, 0.9506], ["Tm", 0.8698, 0.9127, 0.7224], ["O", 0.9665, 0.5044, 0.5218], ["O", 0.0131, 0.7084, 0.808], ["Tm", 0.3826, 0.8548, 0.8271], ["O", 0.7284, 0.8495, 0.6752], ["Tm", 0.1012, 0.6963, 0.6478], ["O", 0.9565, 0.7906, 0.9637], ["Tm", 0.2705, 0.5553, 0.5473], ["Tm", 0.162, 0.1613, 0.5541], ["Tm", 0.5639, 0.8386, 0.7093], ["O", 0.6022, 0.1029, 0.9737], ["O", 0.2795, 0.0399, 0.6991], ["O", 0.5092, 0.3011, 0.9427], ["Tm", 0.9824, 0.3603, 0.875], ["O", 0.3062, 0.2503, 0.5042], ["Tm", 0.5642, 0.9568, 0.9113], ["Tm", 0.1847, 0.2244, 0.819], ["O", 0.5015, 0.0165, 0.593], ["Tm", 0.6217, 0.8704, 0.6086], ["O", 0.3585, 0.2321, 0.7908], ["O", 0.0199, 0.0286, 0.5807], ["O", 0.7714, 0.5593, 0.8127], ["Tm", 0.9949, 0.6333, 0.7442], ["N", 0.1229, 0.6419, 0.9752], ["O", 0.5589, 0.8149, 0.5469], ["O", 0.2576, 0.3809, 0.5745], ["Tm", 0.5371, 0.3874, 0.7065], ["O", 0.3117, 0.2375, 0.8794], ["N", 0.964, 0.7639, 0.5925], ["Tm", 0.1017, 0.4045, 0.6137], ["O", 0.499, 0.7513, 0.769], ["O", 0.705, 0.3288, 0.6767], ["O", 0.1671, 0.5698, 0.7687], ["Tm", 0.1575, 0.5861, 0.8393], ["Tm", 0.1925, 0.4283, 0.7248], ["O", 0.5771, 0.8259, 0.8609], ["O", 0.6896, 0.2369, 0.5036], ["O", 0.4492, 0.231, 0.6827], ["Tm", 0.3795, 0.306, 0.622], ["Tm", 0.4658, 0.1547, 0.845], ["O", 0.1307, 0.2527, 0.7449], ["O", 0.7916, 0.0721, 0.781], ["Tm", 0.1294, 0.868, 0.5681], ["O", 0.0029, 0.2798, 0.656], ["N", 0.2313, 0.7684, 0.8659], ["O", 0.596, 0.0141, 0.7277], ["Tm", 0.8862, 0.9061, 0.9192], ["O", 0.1468, 0.1347, 0.9712], ["O", 0.2307, 0.3561, 0.6638], ["O", 0.3886, 0.8982, 0.4646], ["Tm", 0.8478, 0.723, 0.8345], ["Tm", 0.3875, 0.4166, 0.8991], ["O", 0.0182, 0.3274, 0.9402], ["O", 0.6222, 0.6289, 0.4737], ["Tm", 0.8574, 0.343, 0.5346], ["Tm", 0.24, 0.0687, 0.9058], ["O", 0.4692, 0.8355, 0.6514], ["Tm", 0.8769, 0.8903, 0.5527], ["O", 0.8058, 0.7135, 0.9012]]}, "structure_after_r2scan": {"lattice_angstrom": [[11.361, 0.0, 0.0], [0.0, 11.361, 0.0], [0.0, 0.0, 31.129]], "sites_fractional": [["Ge", 0.0249, 0.0006, 0.4573], ["Ge", 0.2243, 0.2059, 0.4567], ["Ge", 0.0254, 0.5082, 0.4651], ["Ge", 0.2374, 0.7386, 0.4622], ["Ge", 0.4888, 0.9987, 0.4484], ["Ge", 0.7559, 0.2526, 0.4491], ["Ge", 0.5109, 0.5247, 0.4498], ["Ge", 0.7418, 0.7236, 0.4603], ["Ge", 0.1252, 0.3667, 0.4169], ["Ge", 0.3692, 0.1272, 0.4055], ["Ge", 0.1279, 0.8681, 0.411], ["Ge", 0.3682, 0.6357, 0.4103], ["Ge", 0.6215, 0.3753, 0.4081], ["Ge", 0.8764, 0.1082, 0.4117], ["Ge", 0.6368, 0.8749, 0.4139], ["Ge", 0.8857, 0.6174, 0.4159], ["Ge", 0.9975, 0.2481, 0.3676], ["Ge", 0.2485, 0.9931, 0.3634], ["Ge", 0.9982, 0.7474, 0.366], ["Ge", 0.2466, 0.496, 0.3674], ["Ge", 0.4976, 0.2515, 0.3629], ["Ge", 0.751, 0.9964, 0.3642], ["Ge", 0.5032, 0.7547, 0.3662], ["Ge", 0.755, 0.5025, 0.3659], ["Ge", 0.125, 0.125, 0.3193], ["Ge", 0.375, 0.375, 0.3193], ["Ge", 0.125, 0.625, 0.3193], ["Ge", 0.375, 0.875, 0.3193], ["Ge", 0.625, 0.125, 0.3193], ["Ge", 0.875, 0.375, 0.3193], ["Ge", 0.625, 0.625, 0.3193], ["Ge", 0.875, 0.875, 0.3193], ["Ge", 0.0, 0.0, 0.2737], ["Ge", 0.25, 0.25, 0.2737], ["Ge", 0.0, 0.5, 0.2737], ["Ge", 0.25, 0.75, 0.2737], ["Ge", 0.5, 0.0, 0.2737], ["Ge", 0.75, 0.25, 0.2737], ["Ge", 0.5, 0.5, 0.2737], ["Ge", 0.75, 0.75, 0.2737], ["Ge", 0.125, 0.375, 0.2281], ["Ge", 0.375, 0.125, 0.2281], ["Ge", 0.125, 0.875, 0.2281], ["Ge", 0.375, 0.625, 0.2281], ["Ge", 0.625, 0.375, 0.2281], ["Ge", 0.875, 0.125, 0.2281], ["Ge", 0.625, 0.875, 0.2281], ["Ge", 0.875, 0.625, 0.2281], ["Ge", 0.0, 0.25, 0.1825], ["Ge", 0.25, 0.0, 0.1825], ["Ge", 0.0, 0.75, 0.1825], ["Ge", 0.25, 0.5, 0.1825], ["Ge", 0.5, 0.25, 0.1825], ["Ge", 0.75, 0.0, 0.1825], ["Ge", 0.5, 0.75, 0.1825], ["Ge", 0.75, 0.5, 0.1825], ["Ge", 0.125, 0.125, 0.1369], ["Ge", 0.375, 0.375, 0.1369], ["Ge", 0.125, 0.625, 0.1369], ["Ge", 0.375, 0.875, 0.1369], ["Ge", 0.625, 0.125, 0.1369], ["Ge", 0.875, 0.375, 0.1369], ["Ge", 0.625, 0.625, 0.1369], ["Ge", 0.875, 0.875, 0.1369], ["Ge", 0.989, 0.0087, 0.0911], ["Ge", 0.2513, 0.2532, 0.0897], ["Ge", 0.003, 0.4957, 0.0901], ["Ge", 0.2524, 0.7513, 0.0925], ["Ge", 0.4928, 0.0063, 0.0919], ["Ge", 0.7555, 0.2484, 0.0887], ["Ge", 0.4977, 0.4991, 0.0898], ["Ge", 0.7514, 0.7498, 0.0914], ["Ge", 0.1316, 0.3767, 0.0412], ["Ge", 0.3693, 0.1262, 0.0423], ["Ge", 0.1249, 0.8859, 0.0529], ["Ge", 0.3707, 0.6268, 0.0442], ["Ge", 0.6264, 0.3721, 0.0445], ["Ge", 0.8799, 0.1315, 0.0355], ["Ge", 0.617, 0.8771, 0.0502], ["Ge", 0.8802, 0.6248, 0.0464], ["Ge", 0.0375, 0.2418, 0.9885], ["Ge", 0.2268, 0.0065, 0.0008], ["Ge", 0.0345, 0.7403, 0.0084], ["Ge", 0.2291, 0.5319, 0.9946], ["Ge", 0.5172, 0.2333, 0.997], ["Ge", 0.7155, 0.0115, 0.002], ["Ge", 0.5209, 0.7348, 0.003], ["Ge", 0.7277, 0.5236, 0.002], ["O", 0.0107, 0.2602, 0.5659], ["Tm", 0.8818, 0.4026, 0.6831], ["O", 0.3524, 0.5113, 0.8389], ["O", 0.4996, 0.4543, 0.6384], ["O", 0.1482, 0.3904, 0.8501], ["O", 0.8478, 0.3083, 0.745], ["Tm", 0.4816, 0.2875, 0.507], ["Tm", 0.4292, 0.637, 0.6459], ["O", 0.196, 0.8432, 0.6404], ["Tm", 0.7148, 0.1636, 0.7177], ["N", 0.2701, 0.8321, 0.769], ["O", 0.1668, 0.048, 0.8443], ["O", 0.2758, 0.6347, 0.6876], ["O", 0.5112, 0.0661, 0.5018], ["O", 0.8663, 0.9108, 0.8498], ["O", 0.0408, 0.9756, 0.7581], ["O", 0.4959, 0.0051, 0.7964], ["O", 0.2599, 0.9689, 0.5663], ["O", 0.5441, 0.3182, 0.8541], ["O", 0.6913, 0.6804, 0.6047], ["O", 0.5342, 0.6388, 0.7031], ["O", 0.5789, 0.2601, 0.7544], ["O", 0.8099, 0.5737, 0.7072], ["Tm", 0.6775, 0.6402, 0.7528], ["O", 0.7654, 0.2349, 0.5877], ["O", 0.1477, 0.6064, 0.591], ["Tm", 0.1647, 0.8924, 0.715], ["O", 0.7229, 0.4771, 0.5504], ["Tm", 0.7493, 0.3814, 0.7963], ["Tm", 0.83, 0.6999, 0.6553], ["O", 0.8907, 0.4884, 0.6181], ["Tm", 0.4532, 0.3974, 0.7996], ["O", 0.2618, 0.7627, 0.5192], ["O", 0.6049, 0.4805, 0.7722], ["O", 0.9774, 0.9039, 0.4977], ["O", 0.3791, 0.4616, 0.7409], ["O", 0.9178, 0.0868, 0.9126], ["Tm", 0.5922, 0.6354, 0.5459], ["O", 0.4791, 0.7835, 0.948], ["O", 0.7847, 0.475, 0.9499], ["Tm", 0.9306, 0.604, 0.9377], ["Tm", 0.6615, 0.3856, 0.6076], ["N", 0.6358, 0.6409, 0.9837], ["Tm", 0.8735, 0.6033, 0.5625], ["O", 0.6509, 0.0673, 0.8675], ["O", 0.7524, 0.9933, 0.5892], ["O", 0.7965, 0.3198, 0.8616], ["Tm", 0.6308, 0.1146, 0.5598], ["O", 0.8738, 0.3418, 0.4658], ["Tm", 0.35, 0.6547, 0.7516], ["O", 0.7849, 0.7316, 0.5157], ["O", 0.9897, 0.5537, 0.878], ["Tm", 0.4102, 0.908, 0.5318], ["O", 0.5232, 0.277, 0.5724], ["Tm", 0.903, 0.1279, 0.6204], ["N", 0.1208, 0.1067, 0.4818], ["Tm", 0.6585, 0.3619, 0.9083], ["N", 0.8803, 0.0816, 0.6911], ["Tm", 0.9693, 0.1603, 0.7553], ["O", 0.1569, 0.5978, 0.4784], ["Tm", 0.6716, 0.9359, 0.8136], ["O", 0.405, 0.9981, 0.8815], ["Tm", 0.2798, 0.7453, 0.9318], ["O", 0.4224, 0.6256, 0.5761], ["Tm", 0.6212, 0.6761, 0.9132], ["O", 0.5591, 0.5117, 0.8987], ["O", 0.0425, 0.5142, 0.6942], ["O", 0.7701, 0.7976, 0.7778], ["O", 0.4529, 0.476, 0.5007], ["N", 0.9907, 0.7685, 0.7017], ["Tm", 0.1254, 0.8778, 0.8168], ["O", 0.2536, 0.1594, 0.6154], ["Tm", 0.1727, 0.1977, 0.6761], ["Tm", 0.3365, 0.9844, 0.6308], ["O", 0.9878, 0.2178, 0.8229], ["N", 0.259, 0.9229, 0.9551], ["O", 0.3045, 0.5242, 0.944], ["Tm", 0.4303, 0.1301, 0.737], ["Tm", 0.8453, 0.117, 0.8529], ["O", 0.7214, 0.9243, 0.9542], ["Tm", 0.87, 0.9112, 0.7275], ["O", 0.9773, 0.491, 0.5202], ["O", 0.0259, 0.7169, 0.8092], ["Tm", 0.4037, 0.8504, 0.8263], ["O", 0.7162, 0.8271, 0.6843], ["Tm", 0.1117, 0.6691, 0.6549], ["O", 0.9592, 0.7913, 0.962], ["Tm", 0.2741, 0.5608, 0.5423], ["Tm", 0.1534, 0.134, 0.5535], ["Tm", 0.5446, 0.8489, 0.7136], ["O", 0.6019, 0.1056, 0.9775], ["O", 0.2779, 0.0404, 0.6964], ["O", 0.502, 0.3016, 0.9462], ["Tm", 0.9842, 0.3611, 0.878], ["O", 0.305, 0.2353, 0.505], ["Tm", 0.5581, 0.9568, 0.9165], ["Tm", 0.1876, 0.2282, 0.8202], ["O", 0.4981, 0.0121, 0.593], ["Tm", 0.6187, 0.8668, 0.6122], ["O", 0.3634, 0.2253, 0.793], ["O", 0.0166, 0.0089, 0.5801], ["O", 0.8233, 0.5579, 0.7959], ["Tm", 0.9805, 0.6224, 0.7485], ["N", 0.1238, 0.6413, 0.9748], ["O", 0.5658, 0.819, 0.5483], ["O", 0.2527, 0.3929, 0.5705], ["Tm", 0.5346, 0.4012, 0.7052], ["O", 0.3149, 0.2276, 0.8805], ["N", 0.9464, 0.7594, 0.5959], ["Tm", 0.0859, 0.4041, 0.605], ["O", 0.5161, 0.7566, 0.7767], ["O", 0.7007, 0.3294, 0.673], ["O", 0.1677, 0.5676, 0.7698], ["Tm", 0.1658, 0.5829, 0.8395], ["Tm", 0.2013, 0.4363, 0.7219], ["O", 0.5849, 0.8256, 0.8667], ["O", 0.6883, 0.2312, 0.502], ["O", 0.4134, 0.2552, 0.6849], ["Tm", 0.37, 0.3169, 0.6181], ["Tm", 0.4726, 0.1449, 0.8445], ["O", 0.139, 0.2581, 0.7433], ["O", 0.7908, 0.0693, 0.7798], ["Tm", 0.1281, 0.8341, 0.5756], ["O", 0.0058, 0.2724, 0.6524], ["N", 0.2441, 0.7662, 0.8643], ["O", 0.5777, 0.0308, 0.7121], ["Tm", 0.8799, 0.9091, 0.9189], ["O", 0.148, 0.1339, 0.9729], ["O", 0.2175, 0.3742, 0.6564], ["O", 0.3877, 0.8879, 0.4641], ["Tm", 0.8606, 0.7126, 0.836], ["Tm", 0.3836, 0.4088, 0.8976], ["O", 0.015, 0.3331, 0.9443], ["O", 0.6152, 0.6286, 0.4728], ["Tm", 0.856, 0.3333, 0.5337], ["Tm", 0.2393, 0.0655, 0.9053], ["O", 0.4613, 0.8322, 0.6521], ["Tm", 0.8725, 0.889, 0.5528], ["O", 0.8062, 0.7088, 0.9024]]}, "definitions": "The barrier for holes is the channel's valence edge less the insulator's, and that for electrons is the insulator's conduction edge less the channel's. By our own rule, the glass's valence edge passes over one filled level for every 20 anions, which in oxides usually puts it 0.2 to 0.7 eV under the highest, and with nitrogen can put it further. Its conduction edge passes over up to as many empty levels that are spread over fewer than ten atoms.", "run_times": ["r²SCAN and HSE06 on the channel's crystal in our DFT code (8 atoms): 44 s on 16 vCPUs (Intel Xeon).", "melt, quench and vibrations of the glass with PET-MAD, 6 runs (102 atoms): 1,626 to 2,265 s each on 4 vCPUs (AMD EPYC).", "r²SCAN relaxation of the glass in our DFT code, 6 runs (102 atoms): 240 to 952 s each on 16 vCPUs (AMD EPYC, Intel Xeon).", "levels of the glass in our DFT code, once with HSE06 and twice with dielectric-dependent PBE0, 6 runs (102 atoms): 268 to 983 s each on 16 vCPUs (AMD EPYC, Intel Xeon).", "melt and quench of the insulator on the channel with PET-MAD, 10 runs (227 atoms): 635 to 1,503 s each on 16 vCPUs (AMD EPYC, Intel Xeon).", "r²SCAN relaxation of the stack in our DFT code, 10 runs (227 atoms): 363 to 1,202 s each on 16 vCPUs (AMD EPYC, Intel Xeon)."]}